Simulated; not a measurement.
{"material": "amorphous SiO₂/largely crystalline HfO₂ with an oxide layer of 75% B and 25% In", "family": "dipole layers between amorphous silica and largely crystalline hafnia", "design": {"dopant": "B", "codopant": "In", "share": 25}, "added_cations_1e14_per_cm2": {"B": 5.44, "In": 1.81}, "method": "Learned potentials made this structure. NEP89 quenched the two films, and PET-MAD relaxed them, and then, with every mass set to 25 u, melted the middle of the stack at 5000 K, held it at 3200 K for 4.5 ps, cooled it to 1400 K in 9 ps and then to 100 K, and relaxed it. r²SCAN at 500 eV (PAW, Γ point, dipole correction) then relaxed it for up to 12 steps, towards 0.12 eV/Å. Atoms tagged 0 stayed where the potentials put them, and those tagged 2 moved as one body. The undoped stacks' and crystalline oxides' values were calculated beforehand in the DFT code, with the same PAW files. A threshold shift is the vacuum step of a blank, which is the same stack with a layer of HfO₂, less this stack's.", "check_against_measurements": "This method missed its check: for six elements, differences between mean shifts were 0.32 V off, where 0.25 was allowed and predicting no change gives 0.44. That supports a large change's direction, and not its size. The other quantities are unchecked. No measured shift was compared for B. No measured shift was compared for In.", "limits": "There is no silicon channel, gate metal or fixed charge, and the layer was put at the interface by hand. The potentials have no explicit long-range electrostatics. PET-MAD's energies favour large dipoles more than r²SCAN's do, so it probably exaggerates differences between layers. The slab's free faces can set its gap. The melt's height is fixed by an assumed volume for each oxide, which the added thickness mostly repeats.", "note": "This is one small glass. Its step scatters from glass to glass by 0.6 to 1.2 V, depending on the layer, so only the mean of many is a prediction. A state's shares are as the DFT code divides it among the atoms, and another division would give other shares.", "zero_of_the_shifts": "The blank only adds HfO₂ to HfO₂, which should shift nothing, yet its vacuum step lies 0.26 ± 0.05 V from that of the stack with no layer, for an unknown cause. So the zero of these shifts is unsure by about that much, and those from the blank were mostly more negative than the measured ones. This layer's mean shift is negative from the blank and positive from the stack with no layer, so the calculation doesn't show which way it moves a threshold.", "threshold_shift_of_all_cells_V": {"mean": -0.153, "standard_error": 0.076, "cells": 126, "mean_from_the_stack_with_no_layer": 0.111}, "r2SCAN": {"vacuum_step_hafnia_less_silica_eV": -0.86, "slab_gap_eV": 3.449, "highest_filled_state_shares": {"O": 0.95, "Si": 0.0, "Hf": 0.04, "B": 0.0, "In": 0.0}, "lowest_empty_state_shares": {"O": 0.49, "Si": 0.01, "Hf": 0.11, "B": 0.03, "In": 0.37}, "threshold_shift_V": -0.725, "largest_force_left_eV_per_angstrom": 0.097, "dopants": {"B": {"effective_coordination_number": 2.93, "oxygen_bond_angstrom": 1.372, "share_of_its_oxygens_on_Si": 0.06, "share_of_its_oxygens_on_Hf": 0.82}, "In": {"effective_coordination_number": 4.26, "oxygen_bond_angstrom": 2.101, "share_of_its_oxygens_on_Si": 0.11, "share_of_its_oxygens_on_Hf": 0.78}}, "Si_O_Si_bridges": 47, "oxygens_on_one_Si": 2, "O_O_bonds": 0}, "structure_from_the_learned_potentials": {"cell_angstrom": [10.5, 10.5, 29.0], "elements": "O O Si O O O O Si O O O Si O O O Si O Si Si O O O O O O O Si O Si Si O O O Si O O Si O Si O Si O O O O Si O O Si O Si O O O O Si O O Si O O Si Si O O Si Si O Si Si O O O Hf O Hf O Hf Hf Hf Hf Hf O O O O O Hf O O O O O O O Hf O Hf O Hf O Hf O O Hf O Hf O Hf O O O Hf O O O O Hf O O O O O Hf O Hf Hf O O O Hf O Hf O O O O Hf O Hf O O O O O B B O O B O O B O O In O O In B O B O O", "tags": "01110110011110011111010011011001010100000110011000001100011110110000110111122212122222121112121122212221112212111122212212121121121111112222212111111111111111111111", "positions_angstrom": [[8.967, 6.445, 8.381], [9.953, 9.651, 12.672], [0.664, 2.958, 13.538], [4.967, 6.672, 9.997], [9.405, 0.626, 8.267], [8.149, 5.7, 12.529], [9.32, 4.774, 10.486], [9.169, 3.607, 6.512], [5.308, 5.463, 5.553], [5.784, 5.355, 17.947], [7.79, 8.315, 13.042], [7.397, 7.072, 12.07], [3.392, 7.71, 11.718], [7.286, 8.563, 8.144], [1.901, 3.538, 7.794], [0.625, 0.106, 12.12], [8.47, 0.579, 10.606], [2.057, 4.378, 9.157], [9.632, 10.449, 9.693], [2.798, 9.482, 9.88], [4.008, 9.13, 7.634], [3.672, 4.631, 9.221], [6.119, 5.39, 7.986], [0.86, 5.498, 9.054], [4.505, 10.267, 11.609], [7.685, 0.529, 13.043], [3.455, 10.267, 8.629], [8.181, 2.956, 12.002], [3.212, 9.287, 11.436], [6.698, 5.622, 6.434], [3.082, 10.198, 5.472], [0.498, 0.257, 10.501], [2.336, 0.606, 7.805], [8.538, 9.69, 13.462], [7.866, 4.524, 6.087], [0.44, 1.58, 12.729], [9.377, 0.523, 6.64], [7.292, 7.122, 6.078], [1.704, 3.716, 6.191], [3.676, 7.601, 5.338], [1.979, 0.696, 6.21], [1.023, 5.25, 15.186], [5.818, 6.779, 12.371], [3.804, 6.419, 7.518], [4.608, 0.813, 9.152], [2.964, 3.648, 11.792], [6.232, 1.674, 11.065], [8.884, 2.026, 6.188], [8.414, 7.812, 9.055], [9.402, 3.874, 8.097], [4.685, 5.792, 8.709], [0.396, 0.261, 6.062], [1.813, 3.729, 10.628], [2.216, 3.379, 13.222], [2.661, 4.949, 5.628], [9.754, 5.168, 9.002], [0.123, 4.007, 5.83], [10.218, 4.166, 12.964], [7.678, 1.45, 11.698], [3.813, 5.054, 11.904], [7.732, 7.411, 10.51], [7.172, 8.71, 6.51], [8.935, 4.389, 11.994], [3.817, 2.336, 11.368], [8.358, 9.813, 6.142], [4.127, 9.036, 6.017], [3.829, 6.07, 5.935], [2.122, 2.226, 5.634], [4.464, 6.509, 11.539], [4.762, 1.158, 10.775], [5.762, 9.239, 5.845], [9.59, 8.848, 9.426], [0.76, 6.925, 19.087], [8.029, 3.259, 18.342], [1.098, 0.036, 15.162], [3.922, 9.468, 22.127], [0.421, 5.586, 23.607], [2.17, 1.631, 23.231], [2.561, 9.284, 15.329], [7.418, 4.224, 22.137], [5.262, 6.18, 19.632], [2.171, 6.883, 23.235], [9.161, 5.634, 21.656], [7.423, 8.031, 23.662], [9.158, 0.383, 21.644], [0.42, 8.029, 23.658], [7.517, 1.641, 19.454], [0.42, 4.22, 22.133], [7.794, 4.428, 15.124], [3.884, 8.234, 14.208], [8.856, 9.85, 15.031], [5.673, 8.353, 21.847], [4.166, 3.184, 17.398], [2.169, 5.633, 21.652], [9.171, 4.946, 17.732], [9.525, 0.516, 19.452], [7.418, 2.778, 23.66], [7.42, 9.47, 22.128], [9.167, 3.107, 21.844], [9.421, 5.909, 19.529], [9.17, 8.353, 21.843], [0.419, 9.468, 22.129], [7.415, 0.336, 23.602], [0.344, 4.565, 20.059], [5.661, 0.779, 19.623], [3.172, 8.747, 17.205], [9.166, 1.633, 23.23], [5.669, 3.107, 21.846], [2.226, 1.298, 19.771], [5.672, 5.635, 21.654], [4.422, 10.386, 15.454], [7.785, 7.218, 19.517], [2.155, 5.294, 19.372], [9.375, 10.208, 17.311], [3.922, 0.334, 23.6], [2.172, 3.104, 21.841], [0.421, 2.777, 23.653], [0.513, 1.215, 16.585], [5.668, 0.384, 21.642], [3.921, 8.028, 23.658], [9.632, 2.158, 17.895], [2.171, 8.354, 21.843], [3.432, 7.082, 19.532], [5.672, 6.882, 23.24], [3.244, 6.012, 14.877], [4.45, 5.075, 16.538], [5.668, 1.629, 23.23], [7.726, 4.47, 19.931], [3.997, 4.662, 20.065], [0.412, 0.336, 23.6], [5.351, 9.007, 16.852], [4.149, 1.913, 19.871], [2.149, 8.632, 19.022], [7.37, 9.572, 19.896], [2.801, 5.441, 17.475], [0.403, 9.501, 20.002], [7.417, 5.587, 23.618], [9.169, 6.884, 23.24], [3.917, 2.776, 23.66], [3.92, 4.22, 22.134], [2.167, 0.381, 21.648], [2.097, 3.143, 18.645], [3.92, 5.586, 23.609], [3.561, 9.815, 19.938], [5.49, 3.684, 15.173], [2.809, 2.9, 17.505], [7.064, 8.344, 19.333], [2.052, 9.875, 12.436], [6.986, 2.725, 16.654], [6.824, 3.648, 15.601], [0.319, 1.717, 20.188], [2.312, 2.212, 16.451], [8.506, 9.712, 16.361], [5.12, 7.02, 15.836], [1.474, 7.6, 15.298], [9.727, 4.604, 15.727], [0.074, 2.713, 15.065], [5.442, 0.33, 17.729], [4.927, 1.731, 16.132], [1.821, 6.315, 15.148], [1.55, 0.275, 18.131], [4.128, 7.123, 14.875], [7.301, 9.12, 16.616], [5.801, 8.166, 18.743]]}, "structure_after_r2SCAN": {"cell_angstrom": [10.5, 10.5, 29.0], "elements": "O O Si O O O O Si O O O Si O O O Si O Si Si O O O O O O O Si O Si Si O O O Si O O Si O Si O Si O O O O Si O O Si O Si O O O O Si O O Si O O Si Si O O Si Si O Si Si O O O Hf O Hf O Hf Hf Hf Hf Hf O O O O O Hf O O O O O O O Hf O Hf O Hf O Hf O O Hf O Hf O Hf O O O Hf O O O O Hf O O O O O Hf O Hf Hf O O O Hf O Hf O O O O Hf O Hf O O O O O B B O O B O O B O O In O O In B O B O O", "tags": "01110110011110011111010011011001010100000110011000001100011110110000110111122212122222121112121122212221112212111122212212121121121111112222212111111111111111111111", "positions_angstrom": [[8.967, 6.445, 8.381], [10.028, 9.643, 12.575], [0.741, 3.004, 13.483], [4.976, 6.678, 9.99], [9.405, 0.626, 8.267], [8.167, 5.709, 12.497], [9.314, 4.753, 10.472], [9.169, 3.607, 6.512], [5.308, 5.463, 5.553], [6.077, 5.683, 17.818], [7.88, 8.314, 13.066], [7.436, 7.097, 12.078], [3.396, 7.697, 11.723], [7.286, 8.563, 8.144], [1.901, 3.538, 7.794], [0.683, 0.147, 12.08], [8.528, 0.607, 10.62], [2.059, 4.38, 9.152], [9.665, 10.457, 9.692], [2.822, 9.464, 9.879], [4.008, 9.13, 7.634], [3.676, 4.631, 9.209], [6.119, 5.39, 7.986], [0.86, 5.498, 9.054], [4.564, 10.24, 11.582], [7.777, 0.52, 13.063], [3.455, 10.267, 8.629], [8.212, 2.964, 12.047], [3.256, 9.282, 11.432], [6.698, 5.622, 6.434], [3.082, 10.198, 5.472], [0.549, 0.295, 10.459], [2.336, 0.606, 7.805], [8.664, 9.689, 13.447], [7.866, 4.524, 6.087], [0.451, 1.606, 12.72], [9.377, 0.523, 6.64], [7.292, 7.122, 6.078], [1.704, 3.716, 6.191], [3.676, 7.601, 5.338], [1.979, 0.696, 6.21], [1.314, 5.532, 14.991], [5.847, 6.828, 12.367], [3.804, 6.419, 7.518], [4.608, 0.813, 9.152], [3.03, 3.647, 11.749], [6.28, 1.646, 11.086], [8.884, 2.026, 6.188], [8.414, 7.812, 9.055], [9.402, 3.874, 8.097], [4.685, 5.792, 8.709], [0.396, 0.261, 6.062], [1.848, 3.718, 10.615], [2.295, 3.377, 13.174], [2.661, 4.949, 5.628], [9.754, 5.168, 9.002], [0.123, 4.007, 5.83], [10.294, 4.208, 12.906], [7.73, 1.452, 11.726], [3.881, 5.046, 11.874], [7.737, 7.439, 10.513], [7.172, 8.71, 6.51], [8.965, 4.399, 11.994], [3.874, 2.328, 11.339], [8.358, 9.813, 6.142], [4.127, 9.036, 6.017], [3.829, 6.07, 5.935], [2.122, 2.226, 5.634], [4.496, 6.519, 11.537], [4.814, 1.139, 10.767], [5.762, 9.239, 5.845], [9.594, 8.853, 9.424], [1.093, 7.183, 18.994], [8.368, 3.489, 18.279], [1.372, 0.287, 15.106], [4.278, 9.716, 22.045], [0.776, 5.835, 23.525], [2.525, 1.88, 23.149], [2.863, 9.566, 15.256], [7.773, 4.472, 22.055], [5.632, 6.448, 19.546], [2.526, 7.132, 23.153], [9.516, 5.883, 21.574], [7.778, 8.28, 23.58], [9.514, 0.632, 21.562], [0.776, 8.278, 23.576], [7.839, 1.882, 19.396], [0.775, 4.469, 22.051], [8.127, 4.701, 15.062], [4.154, 8.536, 14.074], [9.132, 9.867, 14.971], [6.028, 8.602, 21.764], [4.48, 3.467, 17.278], [2.524, 5.882, 21.57], [9.516, 5.174, 17.666], [9.868, 0.766, 19.399], [7.773, 3.027, 23.578], [7.775, 9.718, 22.046], [9.522, 3.356, 21.762], [9.769, 6.158, 19.452], [9.525, 8.602, 21.761], [0.774, 9.717, 22.047], [7.77, 0.585, 23.52], [0.69, 4.83, 19.974], [5.993, 1.004, 19.538], [3.493, 8.994, 17.125], [9.521, 1.882, 23.148], [6.024, 3.356, 21.764], [2.582, 1.551, 19.694], [6.027, 5.884, 21.572], [4.732, 10.64, 15.391], [8.031, 7.423, 19.471], [2.512, 5.545, 19.275], [9.71, 10.421, 17.224], [4.277, 0.582, 23.518], [2.527, 3.353, 21.759], [0.776, 3.026, 23.571], [0.829, 1.453, 16.547], [6.023, 0.633, 21.56], [4.276, 8.277, 23.576], [9.961, 2.367, 17.874], [2.526, 8.603, 21.761], [3.775, 7.331, 19.44], [6.027, 7.131, 23.158], [3.555, 6.295, 14.739], [4.76, 5.366, 16.406], [6.023, 1.878, 23.148], [8.058, 4.715, 19.851], [4.353, 4.924, 19.974], [0.767, 0.585, 23.518], [5.657, 9.253, 16.787], [4.514, 2.168, 19.775], [2.494, 8.872, 18.952], [7.738, 9.805, 19.822], [3.112, 5.691, 17.356], [0.755, 9.747, 19.926], [7.772, 5.836, 23.536], [9.524, 7.133, 23.157], [4.272, 3.025, 23.578], [4.276, 4.469, 22.052], [2.522, 0.63, 21.566], [2.438, 3.396, 18.564], [4.275, 5.835, 23.527], [3.917, 10.076, 19.853], [5.826, 3.95, 15.084], [3.129, 3.174, 17.405], [7.374, 8.59, 19.272], [2.118, 9.94, 12.409], [7.322, 3.001, 16.585], [7.154, 3.921, 15.53], [0.68, 1.952, 20.133], [2.62, 2.469, 16.368], [8.828, 9.864, 16.324], [5.423, 7.326, 15.687], [1.795, 7.87, 15.218], [10.06, 4.886, 15.656], [0.277, 2.907, 15.052], [5.788, 0.598, 17.628], [5.276, 1.993, 16.066], [2.132, 6.587, 15.01], [1.902, 0.52, 18.062], [4.429, 7.422, 14.729], [7.624, 9.308, 16.643], [6.098, 8.473, 18.7]]}, "run_times": ["melt and quench of 2 cells with the learned potential PET-MAD, 64 runs (164 atoms): 2,029 to 5,369 s each on 4 vCPUs (AMD EPYC, Intel Xeon).", "r²SCAN relaxation, 127 runs (164 atoms): 110 to 740 s each on 16 vCPUs (AMD EPYC, Intel Xeon).", "HSE06 single point, 4 runs (164 atoms): 589 to 679 s each on 16 vCPUs (AMD EPYC)."]}